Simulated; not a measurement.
{"formula": "Be2GeSiAs4", "space_group": "I-4", "property": "point defect", "of": {"defect": "Fe on Ge's site"}, "method": {"name": "HSE06 supercell at one k-point, with the atoms held where r²SCAN left them after a search in PBEsol, and corrected for its size", "program": "VASP 6.6.1, with our DFT code for the band gap and the permittivities, our DFT code for the step to the valence-band top, and pydefect 0.10.1 for the correction", "known_error": "Twelve levels of V to Ni in five semiconductors, none an oxide or halide, lay 0.2 eV too near the valence band on average and up to 0.75. Any check of this hybrid's levels against measurement, here or in the notes, used r²SCAN's step from the supercell's highest filled level to the valence-band top. None was repeated with the hybrid's own step, which is used here. That step is calculated in our DFT code, and is taken to be the same in VASP."}, "notes": ["Charges from +2 to −4 were calculated, in a supercell of 48 atoms whose images lie 10.0 Å apart. There, at one mean-value k-point, away from Γ, VASP relaxed 34 defect structures with PBEsol, and then, with r²SCAN, the best at each charge that the defect held. A relaxation stops, often at its first step in the second functional, once it is predicted to gain under 4 meV more in the first or 8 meV in the second, and that gain is counted. One that runs out of steps may have up to 50 meV left. The size correction (after Kumagai and Oba) uses a static permittivity of 11.3 to 11.6 by axis.", "Only the nearest neighbours are listed, so longer bonds may be left out."], "caution": "Some of these results are doubtful; see the notes after them.", "values": {"host_band_gap_eV": 1.26, "stable_charges": [0, -1, -2], "transition_levels": [{"charges": "0/-1", "above_valence_band_eV": null, "below_conduction_band_eV": null}, {"charges": "-1/-2", "above_valence_band_eV": 1.05, "below_conduction_band_eV": 0.21}]}, "structure": {"cell": {"a": 5.367, "c": 10.745}, "sites": [["Be", "2a", 0, 0, 0], ["Be", "2c", 0, 0.5, 0.25], ["Ge", "2b", 0, 0, 0.5], ["Si", "2d", 0, 0.5, 0.75], ["As", "8g", 0.2274, 0.2441, 0.1273]], "relaxed_in": "r²SCAN", "starting_structure": "a calculated one from the Open Quantum Materials Database"}, "ground_state": {"method": "r²SCAN", "program": "our DFT code", "energy_above_hull_meV_per_atom": 0, "magnetic_order": "none"}, "notes_on_the_results": {"notes": ["VASP then ran HSE06 on five of the defect's structures and on the perfect cell, with the atoms held. Those are the states that were stable in r²SCAN or might become so, with any other spin that lay lowest in PBEsol but that neither of the two could hold, and the hybrid hasn't tested any other charge. The valence-band top is the perfect cell's highest level, moved by HSE06's own step from its k-point to the true top, and the gap of 1.3 eV is HSE06's by our DFT code. The step from the perfect cell's highest filled level to the valence-band top is 0.63 eV, by two HSE06 runs in our DFT code on r²SCAN's structures: the perfect supercell at its one k-point, and the crystal's own cell on a k-mesh. Having only one k-point shifts that level, usually downwards through the exact exchange, and counting the step from it cancels that error.", "A carrier is widely spread in the hybrid. In so small a cell its exchange with itself and the size correction then make its level too deep, so that isn't settled. In our tests such acceptors came out 0.15 to 0.35 eV deeper than measured.", "As the Fermi level rises through the gap, the defect's charge goes from 0 to −1, then −2. (0/−1) isn't settled, and came out 0.15 eV above the valence-band top and 1.10 eV below the conduction-band bottom. (−1/−2) lies 1.05 eV above the valence-band top and 0.21 eV below the conduction-band bottom. No positive state was found to be stable in the gap.", "Counting from the valence-band top, the study from r²SCAN's energies, in the same gap, has (0/−1) at 0.34 eV.", "At a charge of −2, with four unpaired electrons and 95% of the atoms' spin on one Fe, it has 4 As at 2.41 Å, where Ge had 4 As at 2.43 Å. At a charge of −1, with five unpaired electrons and 87% of the atoms' spin on one Fe, it has 4 As at 2.42 Å, where Ge had 4 As at 2.43 Å. At a charge of 0, with four unpaired electrons and 89% of the atoms' spin on one Fe, it has 4 As at 2.40 to 2.43 Å, where Ge had 4 As at 2.43 Å.", "In HSE06 some of the charge is in a band at a charge of −4, so that state is left out.", "At a charge of 0 a carrier has a wide orbital, which in so small a cell gains up to 0.14 eV too much by exchange with itself, so it may be bound that much less.", "Where Fe has a partly filled d or f shell, its levels are less sure, since its structures and spins come from semilocal functionals, and a hybrid too can misplace such a shell. That near the conduction-band bottom, and at so high a charge, (−1/−2) may not lie in the gap at all, given the error of the correction for the cell's size.", "The remaining notes are on the crystal's structure and ground state.", "At its size, the gap in r²SCAN is typically 20 to 40% too narrow, by our tests, and can be under half the real one."]}, "run_times": {"this_property": ["Our DFT code, r²SCAN single point (8 atoms, 75 k-points): 5 s on 4 vCPUs (AMD EPYC).", "Our DFT code, HSE06 single point with band energies (8 atoms, 5×5×5 k-mesh, bands at 2 k-points): 59 s on 16 vCPUs (AMD EPYC).", "Our DFT code, r²SCAN single point with band energies (8 atoms, 128 k-points, bands at 4 k-points): 10 s on 4 vCPUs (AMD EPYC).", "Our DFT code, r²SCAN DFPT Γ-point phonons, permittivity and Born charges with their ground state (8 atoms, 128 k-points, 432-point k-mesh for the density and further k-points of its own for the field's response): 75 s on 16 vCPUs (AMD EPYC).", "pydefect, finite-size charge corrections, 41 runs: 2 to 3 s each on 4 vCPUs (AMD EPYC), summing to 85 s.", "Our DFT code, HSE06 single point of the perfect supercell for the step to the valence-band top (48 atoms, 1 k-point): 7 s on 16 vCPUs (Intel Xeon).", "Our DFT code, HSE06 single point with band edges for the step to the valence-band top (8 atoms, 125 k-points): 56 s on 16 vCPUs (Intel Xeon).", "Its runs, timed or not, include those on the perfect crystal, and the semilocal search for the defect's structures."]}}